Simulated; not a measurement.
{"formula": "Se2S", "space_group": "C2", "property": "Pockels effect", "method": {"name": "r²SCAN perturbation theory for χ⁽²⁾, the Raman tensors and the Born charges, and r²SCAN+rVV10 finite displacements for the vibrations at Γ, in a clamped cell at 0 K and at low optical frequency", "program": "The DFT code, with our own scripts for combining those by Veithen, Gonze and Ghosez's formula", "known_error": "In our tests on three crystals whose gaps in r²SCAN are under 1.5 eV, CdSe's r was 0.9 times the measured one, GaAs's 1.4 times, and CuCl's had the wrong sign."}, "notes": ["r is in Voigt's notation, with x, y and z along a, b and c. Symmetry gives the entries that aren't listed, and all change sign in the inverted crystal.", "Each largest value is over all polarisations of the light and directions of the field. The field's sense, which isn't given, is the one that makes r positive, and its parts' signs follow that.", "A field E changes the refractive index n by −n³rE/2.", "The electrons' and the ions' parts are given for the six largest entries only.", "The remaining notes are on the crystal's structure and ground state.", "The gap in r²SCAN+rVV10 is typically 20 to 30% too narrow, by our tests."], "caution": "Some of these results are doubtful; see the notes after them.", "structure": {"cell": {"a": 7.286, "b": 4.447, "c": 4.825, "beta": 90.69}, "sites": [["Se", "4c", 0.1148, 0, 0.3256], ["S", "2a", 0, 0.3068, 0]], "relaxed_in": "r²SCAN+rVV10", "starting_structure": "a calculated one from the Alexandria database"}, "values": {"largest_r_pm_per_V": 14.4, "largest_n3r_pm_per_V": 258, "largest_n3r_over_the_permittivity_along_the_field_pm_per_V": 34.9, "of_the_largest_r": {"light_polarised": "at θ = 86° from z and φ = 38° from x", "field": "at θ = 80° from z and φ = 24° from x", "electrons_part_pm_per_V": 11.3, "ions_part_pm_per_V": 3.06, "clamped_permittivity_along_the_field": 7.89, "vibrations_that_give_most": [{"frequency_cm-1": 189, "part_pm_per_V": 1.51, "kinetic_energy": "72% on S and 28% on Se"}, {"frequency_cm-1": 113, "part_pm_per_V": 0.65, "kinetic_energy": "87% on Se and 13% on S"}, {"frequency_cm-1": 164, "part_pm_per_V": 0.41, "kinetic_energy": "88% on Se and 12% on S"}]}, "of_the_largest_n3r_over_the_permittivity": {"light_polarised": "at θ = 82° from z and φ = 22° from x", "field": "at θ = 87° from z and φ = 56° from x", "refractive_index": 2.661, "r_pm_per_V": 12.9, "electrons_part_pm_per_V": 10.4, "ions_part_pm_per_V": 2.58, "clamped_permittivity_along_the_field": 7.0, "vibrations_that_give_most": [{"frequency_cm-1": 164, "part_pm_per_V": 1.18, "kinetic_energy": "88% on Se and 12% on S"}, {"frequency_cm-1": 189, "part_pm_per_V": 0.66, "kinetic_energy": "72% on S and 28% on Se"}]}, "r_pm_per_V": {"r61": 13.3, "r12": 11.5, "r22": -3.71, "r43": 2.85, "r63": 2.4, "r32": 1.3, "r52": 0.74, "r41": 0.74}, "electrons_parts_pm_per_V": {"r61": 10.9, "r12": 9.43, "r22": -4.65, "r43": 1.6, "r63": 0.83, "r32": 0.89}, "ions_parts_pm_per_V": {"r61": 2.42, "r12": 2.04, "r22": 0.94, "r43": 1.25, "r63": 1.57, "r32": 0.41}, "refractive_indices_for_light_polarised": {"along b": 2.491, "along a": 2.681, "along c": 3.344}}, "ground_state": {"method": "r²SCAN+rVV10", "program": "dft", "energy_above_hull_meV_per_atom": 35, "magnetic_order": "none"}, "notes_on_the_results": {"notes": ["The electrons' response keeps r²SCAN's own gap, which is about 1.7 eV on its k-mesh, though a mesh can miss the band edges. The cell is clamped, as above its acoustic resonances, so the part that a piezoelectric strain adds is left out.", "The product n³r is largest for about the same light and field as r.", "The k-points, the basis and the real-space grids leave an error of up to about 6% of the largest entry of χ⁽²⁾ or of the Raman tensors. That is the program's own bound, whose part from the k-points was 2 to 25 times the true error in our tests.", "The remaining notes are on the crystal's structure and ground state.", "The crystal's relaxation began in space group P1 with 3 atoms in the primitive cell, and ended within 0.03 Å of the higher symmetry of space group C2."]}, "run_times": {"this_property": ["r²SCAN DFPT Raman tensors and χ⁽²⁾ with their ground state (3 atoms, 180 k-points, 800-point non-uniform k-mesh for the field's response in a reduced basis): 6.2 min on 16 vCPUs (AMD EPYC).", "r²SCAN+rVV10 finite-difference Γ-point phonons with their ground state (3 atoms, 210 k-points): 1.7 min on 16 vCPUs (AMD EPYC).", "r²SCAN DFPT permittivity and Born charges with their ground state (3 atoms, 210 k-points, 480-point k-mesh for the field's response in a reduced basis, 1,440-point k-mesh for the sum of the electric susceptibility): 84 s on 16 vCPUs (AMD EPYC).", "Together these used 2.5 vCPU-hours."]}}